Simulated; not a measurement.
{"formula": "NaMg(SO4)F·2H2O", "space_group": "P2_1/m", "property": "Bader charges", "method": {"name": "r²SCAN, with Bader's analysis of the density", "program": "our DFT code", "known_error": "In our tests on over 100 crystals, our DFT code's and VASP's mean charges of an element differed by 0.01 e in the median, and by about 0.3 e at most, in perchlorates, where our DFT code's match a calculation with all the electrons."}, "notes": ["Sites are numbered by element in the order of the structure's list, and are given only where an element's atoms differ by 0.05 e or more.", "A Bader charge is not an oxidation state: in a salt it's usually smaller, and in an alloy it also counts how the atoms share the space.", "Our own script averages the atoms' charges, and gives any maximum of the density on a bond between two like atoms of a non-metal or metalloid to those atoms.", "The remaining notes are on the crystal's structure and ground state.", "The gap in r²SCAN is typically 20 to 30% too narrow, by our tests."], "values": {"mean_charges_e": {"Na": 0.91, "Mg": 1.78, "H": 0.63, "S": 4.07, "O": -1.4, "F": -0.9}, "charges_of_unlike_sites_e": {"O1": -1.44, "O2": -1.42, "O3": -1.48, "O4": -1.29}, "mean_basin_volumes_Å3": {"Na": 8.7, "Mg": 4.5, "H": 1.7, "S": 3.5, "O": 16.0, "F": 15.3}}, "structure": {"cell": {"a": 5.687, "b": 7.201, "c": 7.171, "beta": 113.2}, "sites": [["Na", "2e", 0.37, 0.25, 0.8051], ["Mg", "2a", 0, 0, 0], ["H", "4f", 0.3006, 0.5942, 0.3748], ["H", "4f", 0.4277, 0.0708, 0.3071], ["S", "2e", 0.8518, 0.25, 0.3072], ["O", "2e", 0.1123, 0.25, 0.4599], ["O", "2e", 0.6636, 0.25, 0.4077], ["O", "4f", 0.2019, 0.5825, 0.8245], ["O", "4f", 0.33, 0.5441, 0.2595], ["F", "2e", 0.118, 0.25, 0.9823]], "relaxed_in": "r²SCAN", "starting_structure": "a measured one from the Crystallography Open Database"}, "ground_state": {"method": "r²SCAN", "program": "our DFT code", "energy_above_hull_meV_per_atom": 0, "magnetic_order": "none"}, "run_times": {"this_property": ["Our DFT code, r²SCAN single point with Bader charges (28 atoms, 168 k-points): 12 s on 16 vCPUs (AMD EPYC)."]}}